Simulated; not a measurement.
{"formula": "K2U3O8(TeO3)2", "space_group": "P-1", "property": "spin–orbit splittings at the band edges", "method": {"name": "r²SCAN with spin–orbit coupling", "program": "dft", "known_error": "In our tests on 11 semiconductors with no atom heavier than tellurium, r²SCAN's split-off energies were typically 5% under the measured ones (in Carrier and Wei, arXiv:cond-mat/0403409), while its gaps are usually too narrow, and its spin splittings have had only one test against measurement (Sakano et al., arXiv:1205.3005)."}, "notes": ["The bands, and so the gap, were made self-consistent with spin–orbit coupling, with no atom moved.", "The crystal has an inversion, which with time reversal keeps every level twofold, so no band's spins are split.", "Coordinates of k are in the reciprocal axes of the conventional cell.", "The remaining notes are on the crystal's structure and ground state.", "Where empty 5f levels set the gap, that in r²SCAN can be far narrower than a hybrid functional's, and we haven't tested it against measurement.", "With spin–orbit coupling a gap in r²SCAN is usually too narrow, so it needn't be nearer the real one than the gap without."], "structure": {"cell": {"a": 6.918, "b": 7.005, "c": 7.995, "alpha": 101.92, "beta": 104.01, "gamma": 99.18}, "sites": [["K", "2i", 0.3973, 0.704, 0.8398], ["U", "1a", 0, 0, 0], ["U", "2i", 0.1673, 0.6015, 0.2377], ["Te", "2i", 0.3168, 0.1616, 0.4863], ["O", "2i", 0.0095, 0.681, 0.9758], ["O", "2i", 0.0513, 0.3971, 0.675], ["O", "2i", 0.1908, 0.9606, 0.2715], ["O", "2i", 0.2344, 0.0354, 0.933], ["O", "2i", 0.2637, 0.3575, 0.3646], ["O", "2i", 0.397, 0.6105, 0.1611], ["O", "2i", 0.4093, 0.8082, 0.5184]], "relaxed_in": "r²SCAN", "starting_structure": "a measured one from the Crystallography Open Database"}, "values": {"r²SCAN_gap_without_the_coupling_eV": 2.24, "r²SCAN_gap_with_the_coupling_eV": 1.89, "valence_top_at": "Γ", "conduction_bottom_at": "zone-boundary point k = (0.5, 0, −0.5)", "valence_spin_splitting_meV": 0, "valence_spin_splitting_coefficient_α_eV_Å": 0, "conduction_spin_splitting_meV": 0, "conduction_spin_splitting_coefficient_α_eV_Å": 0}, "ground_state": {"method": "r²SCAN", "program": "dft", "energy_above_hull_meV_per_atom": 0, "magnetic_order": "none"}, "notes_on_the_results": {"notes": ["Without the coupling, neither edge is a threefold level that lies clear of the other bands, so no split-off energy is given."]}, "run_times": {"this_property": ["r²SCAN+SOC single point with band energies (21 atoms, 36 k-points, with a search for the band edges over many further k-points): 16 min on 16 vCPUs (AMD EPYC)."]}}